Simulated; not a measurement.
{"formula": "EuPaI6", "space_group": "C2/c", "property": "magnetic ground state among collinear orders", "method": {"name": "r²SCAN+rVV10", "program": "dft", "known_error": "On compounds of Ce, Yb and the actinides in our tests, it told rightly whether a magnet has a net moment or is an antiferromagnet in 29 of 41, and gave moments to 30 of 43 that have no magnetic order. Its competing phases and elements may have used any of our builds. Put on one zero, their energies agreed within 0.13 meV per atom in nine of ten, but about one magnetic run in fifty ended in another state."}, "notes": ["The moments are spins alone, and a site's is that within a sphere whose radius is about 0.4 of its atom's shortest bond.", "A label such as I1 counts that element's sites, in the structure's order.", "The values with spin–orbit coupling rest on a further run, with no atom moved and the spins started along c. All the others leave it out.", "Few compounds of Pa have been made, so a missing competing phase is likelier than usual.", "r²SCAN can make the volume of a compound of divalent Eu 5% too small.", "A partly filled 5f shell has several states in r²SCAN, and a calculation can end in one that is up to 0.1 eV per atom above the lowest, with another gap and another ranking of the magnetic orders.", "The moments on protactinium are the spins alone, without the orbital moment, which opposes the spin and is usually as large or larger. The real moments on protactinium, and their order, may be quite different, or they may vanish.", "The ground state's band edges weren't searched for again with spin–orbit coupling, so its gap with that may be too wide. The ground state's two gaps alone don't show whether spin–orbit coupling has inverted the bands.", "With spin–orbit coupling a gap in r²SCAN+rVV10 is usually too narrow, unless the bands are inverted, so it needn't be nearer the real one than the gap without."], "caution": "Some of these results are doubtful; see the notes after them.", "structure": {"cell": {"a": 7.763, "b": 13.396, "c": 14.238, "beta": 100.5}, "sites": [["Eu", "4e", 0, 0.0829, 0.25], ["Pa", "4e", 0, 0.4165, 0.25], ["I", "8f", 0.118, 0.2579, 0.1218], ["I", "8f", 0.1147, 0.422, 0.6245], ["I", "8f", 0.1389, 0.0851, 0.6221]], "relaxed_in": "r²SCAN+rVV10", "starting_structure": "a guess, made by putting other elements into another crystal's structure, and relaxing or resizing it with learned potentials"}, "values": {"magnetic_order": "ferromagnetic", "kind_of_order_is_decided_in_this_method": false, "net_moment_μB_per_formula_unit": 8.0, "magnetisation_T": 0.26, "site_moments_μB": {"Eu": 6.86, "Pa": 1.1, "I1": -0.03, "I2": -0.03, "I3": -0.03}, "with_spin_orbit": {"sizes_of_spin_moments_μB": {"Eu": 6.83, "Pa": 1.02}, "net_spin_moment_μB_per_formula_unit": 7.91}, "without_it_on_the_same_k_points": {"sizes_of_spin_moments_μB": {"Eu": 6.86, "Pa": 1.1}, "net_spin_moment_μB_per_formula_unit": 8.0}, "list_of_orders": [{"order": "parallel spins", "energy_meV_per_magnetic_atom": 0}, {"order": "spins opposed in half of the Pa–Pa pairs at 7.46 Å and none of the Eu–Pa pairs at 4.47 Å", "energy_meV_per_magnetic_atom": 0.0}, {"order": "spins opposed in all of the Pa–Pa pairs at 7.46 Å and none of the Eu–Pa pairs at 4.47 Å", "energy_meV_per_magnetic_atom": 0.1}, {"order": "Eu opposed to Pa (spins opposed in none of the Pa–Pa pairs at 7.46 Å and all of the Eu–Pa pairs at 4.47 Å)", "energy_meV_per_magnetic_atom": 19.0}]}, "ground_state": {"method": "r²SCAN+rVV10", "program": "dft", "energy_above_hull_meV_per_atom": 0}, "notes_on_the_results": {"notes": ["By their coarse meshes of k-points, the list's energies can be several meV off.", "The magnetic order is undecided, since the lowest states are too close to rank with confidence. One of them has opposed spins and no net moment, and the values are for another.", "This is the lowest state found from 29 collinear starts. The list's distances and energies, per Eu or Pa atom, are from rougher runs with fewer k-points, on the structure relaxed from parallel spins. The list leaves out further states, from +5.3 up.", "r²SCAN puts europium's filled 4f states too high, so the real gap may be much wider than r²SCAN's. r²SCAN puts the filled 5f levels of protactinium too high and the empty ones too low, so the real gap may be much wider than r²SCAN's, as it was by 1.5 to 2 eV in our tests of three dioxides."]}}